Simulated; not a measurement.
{"formula": "Cu2Al2TeS3", "space_group": "C2", "property": "point defect", "of": {"defect": "Mg on Al's site"}, "method": {"name": "r²SCAN supercell at one k-point, searched from several starting structures in PBEsol, corrected for its size, and set against HSE06's band edges", "program": "VASP 6.6.1, with our DFT code for the band edges and the permittivity, and pydefect 0.10.1 for the correction", "known_error": "Twenty-four acceptors' levels were 0.26 eV from measured ones on average, and mostly too deep; formation energies were 0.5 eV off for Schottky and Frenkel pairs, nearly all in halides, and a like calculation of neutral oxygen vacancies was 0.8 eV off."}, "notes": ["Charges from +1 to −1 were calculated, in a supercell of 48 atoms whose images lie 10.2 Å apart. There, at one mean-value k-point, away from Γ, VASP relaxed eight defect structures with PBEsol, and then, with r²SCAN, the best at each charge that the defect held. A relaxation stops, often at its first step in the second functional, once it is predicted to gain under 4 meV more in the first or 8 meV in the second, and that gain is counted. One that runs out of steps may have up to 50 meV left. The size correction (after Kumagai and Oba) uses a static permittivity of 8.5 to 9.1 by axis.", "Only the nearest neighbours are listed, so longer bonds may be left out.", "The remaining notes are on the crystal's structure and ground state.", "r²SCAN puts Cu's and Ag's filled d levels too high, so such a compound's gap is typically 0.6 to 1.1 eV too narrow, and can close."], "caution": "Some of these results are doubtful; see the notes after them.", "values": {"host_band_gap_eV": 2.38, "stable_charges": [0, -1], "transition_levels": [{"charges": "0/-1", "above_valence_band_eV": 0.11, "below_conduction_band_eV": 2.27, "kind": "shallow acceptor"}], "formation_energy_with_fermi_level_at_valence_band_top_eV": {"0": 1.52, "-1": 1.63}, "formation_energy_with_fermi_level_in_mid_gap_eV": 0.44, "growth_for_these_energies": {"favours_the_defect": "most", "chemical_potentials_from_elements_at_0_K_eV": {"Mg": -2.15, "Al": -1.39}, "in_equilibrium_with": ["the phases into which the crystal would decompose, in its place", "solid CuAlS₂ from the Materials Project", "solid CuAlTe₂ from the Materials Project", "solid CuTe from our own calculations", "solid Cu₇Te₄ from OQMD", "solid MgAl₂S₄ from the Materials Project"]}}, "structure": {"cell": {"a": 12.073, "b": 5.477, "c": 5.485, "beta": 116.09}, "sites": [["Cu", "4c", 0.1373, 0, 0.8612], ["Al", "4c", 0.1321, 0.5441, 0.4006], ["Te", "2a", 0, 0.2658, 0], ["S", "2b", 0, 0.7727, 0.5], ["S", "4c", 0.25, 0.2785, 0.7402]], "relaxed_in": "r²SCAN", "starting_structure": "a calculated one from the Open Quantum Materials Database"}, "ground_state": {"method": "r²SCAN", "program": "our DFT code", "energy_above_hull_meV_per_atom": 46, "magnetic_order": "none"}, "notes_on_the_results": {"notes": ["Aligned by the mean electrostatic potential, HSE06's valence-band top lies 0.73 eV below r²SCAN's, and its conduction-band bottom 0.03 eV above r²SCAN's, whose gap is 1.63 eV with the supercell's settings. These values leave out spin–orbit coupling, which hardly changes the ground state's gap. Unless it is said below, a deep level stays put while those edges move, so its depth changes by that edge's shift.", "The level (0/−1) is shallow: no deeper state of its hole was found by a search that began in PBEsol, and a hydrogen-like model with a calculated band mass of 0.64 free-electron masses binds it by roughly 0.11 eV.", "At a charge of −1, it has 3 S at 2.41 Å and 1 Te at 2.71 Å, where Al had 3 S at 2.29 Å and 1 Te at 2.57 Å.", "These energies put the crystal 46 meV per atom above its competing phases of other formulas, so it is taken as level with them, which narrows the chemical potentials' range or fixes them.", "With the Fermi level less than 0.75 eV below the conduction-band bottom its energy is below zero, so it would form until it had pushed the Fermi level back."]}, "run_times": {"this_property": ["Our DFT code, r²SCAN single point (8 atoms, 60 k-points): 9 s on 4 vCPUs (AMD EPYC).", "Our DFT code, HSE06 single point with band energies (8 atoms, 60 k-points, bands at 4 k-points): 75 s on 16 vCPUs (AMD EPYC).", "Our DFT code, r²SCAN single point with band energies (8 atoms, 128 k-points, bands at 4 k-points): 7 s on 4 vCPUs (AMD EPYC).", "Our DFT code, r²SCAN DFPT Γ-point phonons, permittivity and Born charges with their ground state (8 atoms, 96 k-points, further k-points of its own for the field's response): 49 s on 16 vCPUs (AMD EPYC).", "pydefect, finite-size charge corrections, 7 runs: 2 s each on 4 vCPUs (AMD EPYC), summing to 14 s.", "Its runs, timed or not, include those on the perfect crystal, and any on an element, but not those behind its hull of competing phases."]}}